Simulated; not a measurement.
{"formula": "CuNi4InSe8", "space_group": "F-43m", "property": "band gap", "method": {"name": "HSE06, without phonons or spin–orbit coupling", "program": "dft", "known_error": "In our tests HSE06 and r²SCAN disagreed on which magnets are half-metals, as on Co₂MnSi and Co₂FeSi, and we have no test of one spin's gap against measurement."}, "notes": ["HSE06 exaggerates a metal's splitting of the spins, and can make a half-metal of one that really has no such gap, or no moments.", "The calculation keeps the crystal's symmetry, so it could miss a gap that needs orbitals or charges to order, or atoms to pair.", "The remaining notes are on the crystal's structure and ground state.", "Without a U, r²SCAN can turn an insulating sulfide or selenide with moments into a metal, as r²SCAN did GaV₄S₈ in our tests, though most such metals had no gap in HSE06 either.", "r²SCAN can give a metal moments that are too large, or that the real one lacks, and can choose the wrong order."], "caution": "The crystal's structure or ground state is in some doubt; see the notes after the results.", "values": {"band_gap_eV": 0.0, "gap_of_one_spin_eV": 1.5}, "structure": {"cell": {"a": 10.366}, "sites": [["Cu", "4a", 0, 0, 0], ["Ni", "16e", 0.6278, 0.6278, 0.6278], ["In", "4c", 0.25, 0.25, 0.25], ["Se", "16e", 0.3918, 0.3918, 0.3918], ["Se", "16e", 0.8644, 0.8644, 0.8644]], "relaxed_in": "r²SCAN", "starting_structure": "a calculated one from the Open Quantum Materials Database"}, "ground_state": {"method": "r²SCAN", "program": "dft", "energy_above_hull_meV_per_atom": 51, "band_gap_eV": 0.0, "magnetic_order": "ferromagnetic"}, "notes_on_the_results": {"notes": ["It is a half-metal in HSE06: the minority spin has a gap of 1.50 eV, with the Fermi level about 0.2 eV above the gap's lower edge.", "In r²SCAN it is a half-metal too.", "The remaining notes are on the crystal's structure and ground state.", "The Ni ions lie on a symmetry axis and, by a rough count from the net moment, may have their d level partly filled, and no run started from a Jahn–Teller distortion that alternates from ion to ion. So r²SCAN could have missed a gap that needs such a distortion, or an order of the orbitals or charges."]}, "run_times": {"this_property": ["HSE06 single point with band energies (14 atoms, 4×4×4 k-mesh, bands at 2 k-points, spin-polarised): 1.8 min on 16 vCPUs (AMD EPYC).", "HSE06 single point with band energies (14 atoms, 4×4×4 k-mesh, bands at 2 k-points, spin-polarised): 3.3 min on 32 vCPUs (Intel Xeon).", "PBEsol+U single point, 3 runs (14 atoms, 2×2×2 k-mesh, spin-polarised): 18 to 30 s each on 4 vCPUs (Intel Xeon), summing to 76 s.", "PBEsol+U search for the lowest filling of the orbitals (14 atoms, 2×2×2 k-mesh, spin-polarised, light settings): 13 min on 4 vCPUs (Intel Xeon).", "PBEsol+U single point, 3 runs (14 atoms, 2×2×2 k-mesh, spin-polarised): 16 to 69 s each on 4 vCPUs (Intel Xeon), summing to 2.4 min.", "Together these used 3.4 vCPU-hours."]}}